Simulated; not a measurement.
{"material": "amorphous As₂₄Ga₁₄Sb₁₄Se₄₈", "nominal_atomic_percent": {"As": 24.0, "Ga": 14.0, "Sb": 14.0, "Se": 48.0}, "how_its_cells_were_made": "A learned potential (a NEP) cooled 6 melts of about 100 atoms (starting temperature 1200 K) at 0.7 K/ps, under 0.3 GPa, and another, PET-MAD, annealed them. VASP, in r²SCAN+rVV10 without spin, then relaxed each glass's atoms and volume at 0 K. The melts were cooled under a load, which was chosen to bring six trial glasses near their measured densities. So fast a quench leaves more disorder than a real glass has, and the composition may really crystallise or unmix.", "cell": "Number 1 of 6. One cell's values scatter about the glass's.", "atoms_in_the_cell": {"As": 24, "Ga": 14, "Sb": 14, "Se": 48}, "structure": {"method": "A learned potential's quench, last relaxed in r²SCAN+rVV10 by our DFT code.", "cubic_cell_side_angstrom": 14.129, "positions_angstrom": {"As": [[8.84, 7.98, 1.65], [7.24, 3.41, 11.14], [10.01, 10.78, 7.92], [6.36, 0.77, 2.08], [11.33, 10.12, 4.52], [13.08, 5.81, 5.85], [13.36, 4.51, 3.73], [0.3, 9.1, 8.55], [12.73, 10.71, 9.36], [7.48, 6.67, 8.14], [2.41, 9.07, 12.01], [1.57, 5.36, 3.58], [3.75, 12.54, 6.53], [2.14, 10.32, 9.84], [0.74, 5.28, 14.09], [0.48, 12.01, 10.55], [4.1, 0.14, 1.44], [0.77, 9.02, 4.63], [1.05, 6.94, 1.77], [3.43, 7.69, 1.46], [6.57, 12.9, 3.54], [1.23, 6.79, 5.6], [6.72, 8.63, 9.42], [2.44, 4.1, 6.83]], "Ga": [[8.07, 13.83, 10.44], [12.08, 5.49, 11.5], [11.01, 1.99, 11.04], [11.4, 0.67, 7.86], [11.88, 13.51, 0.97], [10.03, 4.57, 13.62], [3.17, 9.69, 4.35], [8.87, 0.87, 13.89], [8.67, 2.18, 7.84], [6.51, 4.34, 5.86], [2.97, 10.05, 0.91], [0.98, 5.91, 10.37], [4.2, 1.62, 4.83], [9.59, 11.13, 3.1]], "Sb": [[1.16, 13.54, 14.01], [3.98, 4.87, 8.93], [13.9, 3.66, 7.33], [10.88, 7.66, 3.62], [6.32, 8.7, 13.42], [3.2, 5.63, 13.06], [8.3, 10.73, 12.78], [2.91, 0.46, 9.66], [8.44, 8.18, 6.16], [3.78, 1.88, 13.5], [11.93, 0.85, 4.37], [8.25, 4.22, 2.74], [9.31, 9.6, 10.3], [13.04, 10.48, 2.53]], "Se": [[2.83, 13.16, 11.94], [13.98, 6.84, 12.43], [8.86, 13.18, 4.13], [11.87, 9.4, 11.14], [2.23, 3.97, 11.13], [3.19, 11.45, 2.76], [1.26, 2.01, 14.04], [10.01, 6.45, 12.15], [4.7, 12.91, 8.71], [12.02, 3.37, 12.76], [9.94, 14.09, 11.93], [0.47, 10.43, 6.56], [12.37, 13.32, 6.26], [12.74, 1.15, 9.74], [8.73, 4.99, 5.17], [2.7, 7.1, 9.21], [2.77, 1.73, 6.8], [12.97, 13.45, 12.97], [4.34, 10.42, 12.91], [0.01, 2.45, 4.75], [6.32, 7.2, 11.33], [12.57, 7.91, 1.65], [0.96, 10.14, 13.67], [7.04, 6.43, 2.12], [10.87, 11.25, 0.98], [6.43, 2.74, 7.61], [9.35, 3.42, 9.92], [10.68, 2.66, 6.67], [5.17, 3.64, 4.04], [7.75, 10.56, 7.04], [10.54, 1.3, 1.34], [5.42, 6.34, 6.89], [4.39, 4.11, 0.58], [10.62, 8.41, 7.65], [4.18, 7.59, 3.66], [4.43, 10.29, 6.33], [2.67, 1.02, 3.12], [13.45, 13.45, 2.82], [9.02, 13.91, 8.21], [6.3, 1.27, 10.86], [7.06, 13.54, 0.21], [12.99, 5.67, 9.26], [0.96, 13.28, 8.54], [7.99, 3.18, 13.5], [10.54, 4.97, 1.78], [5.74, 13.93, 5.6], [6.92, 11.75, 10.82], [7.62, 9.83, 2.59]]}}, "density": {"method": "The volume that VASP's r²SCAN+rVV10 gave after the learned potential's quench.", "known_error": "It was about 4% under the measured density in 32 chalcogenide glasses and films.", "g_per_cm3": 4.87}, "thermal_conductivity": {"method": "Calculated by the harmonic theory of Allen and Feldman, in r²SCAN+rVV10 without spin, by our plane-wave PAW DFT code. That relaxed the cell's atoms again at its volume, to 0.003 eV/Å, and found its force constants by perturbation theory, at 420 eV and Γ. They were interpolated to 4×4×4 wavevectors. The long-ranged forces of the Born charges are left out in this cell, where the filled and empty levels at that k-point, which may be a defect's, lie within 0.5 eV, and the levels there are smeared by 0.05 eV. A mode's diffusivity sums its couplings to the others by the heat flux, and we gave that sum's delta function a Gaussian's standard deviation of 0.39 meV, which is four spacings of the lower half of the modes. The modes have Bose–Einstein statistics, and the structure is frozen at every temperature. Anharmonicity, the long free paths of sound waves, any electrons' heat and a film's interfaces are left out.", "known_error": "It usually reads low, and it failed its check on changes. For about 35 chalcogenide glasses and films at room temperature, it gave a median of about 0.75 of the measured value, and 0.6 to 1.15 for eight in ten. Most bulk selenides read about 0.7, as did Ge₂Sb₂Te₅, the best-measured film, while one laboratory's films and two Te-rich glasses mostly read high. It followed the changes among bulk Ge–Ga–Se glasses, but among like tellurides it did worse than assuming none. Other temperatures are unchecked, and many such glasses soften or crystallise below 600 K.", "cautions": ["Some of these results are doubtful; see the notes after them."], "at_300_k_w_per_m_k": 0.172, "along_x_y_and_z_at_300_k_w_per_m_k": [0.168, 0.155, 0.192], "by_temperature_w_per_m_k": {"100 K": 0.156, "150 K": 0.165, "200 K": 0.169, "250 K": 0.171, "300 K": 0.172, "400 K": 0.173, "500 K": 0.173, "600 K": 0.174}, "notes_on_the_results": {"cautions": ["In this cell, some interpolated modes away from Γ are imaginary, and are left out."]}}, "run_times": ["r²SCAN+rVV10 relaxation, perturbation theory and Allen–Feldman sums in our DFT code (100 atoms): 3,503 s on 16 vCPUs (AMD EPYC)."]}